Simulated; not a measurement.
{"formula": "TaPt2", "space_group": "Cmcm", "property": "surface energy and work function", "of": {"face": "(1 1 0)", "termination": "Pt, with Ta at 0.87 Å beneath it as cut"}, "method": {"name": "r²SCAN on a slab", "program": "dft"}, "notes": ["The cut breaks 34.6 Pt–Pt (2.82 to 3.20 Å), 25.9 Ta–Pt (2.72 to 2.85 Å) and 8.6 Ta–Ta (3.51 Å) bonds per nm², for the two new faces together.", "The slab is bare and stoichiometric. A learned potential (PET-OMat) chose its cut and starting positions, from which r²SCAN relaxed it.", "The values leave out spin–orbit coupling."], "caution": "Some of these results are doubtful; see the notes after them.", "structure": {"cell": {"a": 8.436, "b": 4.808, "c": 4.768}, "sites": [["Ta", "4c", 0, 0.2324, 0.25], ["Pt", "8g", 0.162, 0.7212, 0.25]], "relaxed_in": "r²SCAN", "starting_structure": "a measured one from the Crystallography Open Database", "slab": {"atoms": 24, "thickness_A": 16.7, "surface_cell": {"a": 4.77, "b": 4.86, "gamma": 90.0}}}, "values": {"surface_energy_J_per_m2": null, "work_function_eV": null}, "ground_state": {"method": "r²SCAN", "program": "dft", "energy_above_hull_meV_per_atom": 0, "magnetic_order": "none"}, "notes_on_the_results": {"notes": ["More than 3.5 Å below the face, neighbouring atoms move 0.5 Å against each other as the slab relaxes, so it may no longer be a piece of this crystal. So its figures are unreliable, and none is given as a value."], "on_the_method": {"known_error": "None applies, since it gives no value."}}, "run_times": {"this_property": ["The learned potential PET-OMat, first guess at the structure, which DFT may not use (6 atoms): 13 s on 4 vCPUs (Intel Xeon).", "The learned potential PET-OMat, screening and relaxations of candidate slabs, 3 runs (at most 112 atoms): from 16 s (1 face) to 90 s (13 faces) on 16 vCPUs, summing to 2.4 min.", "r²SCAN relaxation in a fixed cell, 4 runs (64 k-points, cell with vacuum): from 85 s (24 atoms, 4 steps) to 6.9 min (24 atoms, 9 steps) on 16 vCPUs (AMD EPYC), summing to 15 min.", "r²SCAN single point, 6 runs: from 16 s (6 atoms, 2,304 k-points) to 2.0 min (24 atoms, 144 k-points, cell with vacuum) on 16 vCPUs, summing to 5.2 min.", "r²SCAN single point (6 atoms, 2,016 k-points): 15 s on 4 vCPUs (AMD EPYC).", "Together these used 6.2 vCPU-hours.", "These runs were for 4 cuts of its faces together."]}}